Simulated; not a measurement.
{"formula": "AuIn6Ge2", "space_group": "P-62m", "property": "relaxed structure and formation energy", "method": {"name": "r²SCAN", "program": "dft", "known_error": "On alloys and other crystals with few anions or none in our tests, it missed measured formation enthalpies by 0.05 eV per atom and volumes by 1.5% on average. Its competing phases and elements may have used any of our builds. Put on one zero, their energies agreed within 0.13 meV per atom in nine of ten, but about one magnetic run in fifty ended in another state."}, "notes": ["A learned potential took the relaxation's first steps, and DFT finished it. No distortion of lower symmetry was looked for, except any that an order of spins or orbitals brings, so the crystal may be unstable against one.", "The values with spin–orbit coupling rest on a further run, with no atom moved. All the others leave it out.", "The hull is built from a list of measured and predicted phases of these elements, in the same method. Most of those were relaxed by a learned potential and then loosely by DFT, which in a few left the potential's cell as it was.", "In our tests the cohesive energies of 22 transition metals missed by 0.4 eV per atom on average, and a compound carries its elements' errors in proportion.", "The states at the Fermi level are averaged over about 0.1 eV.", "A label such as In1 counts that element's sites, in the structure's order.", "The formation energy is relative to fcc Au, tetragonal In and diamond Ge.", "Our list of phases has no other structure of this formula, so none was compared."], "structure": {"cell": {"a": 7.556, "c": 4.29}, "sites": [["Au", "1a", 0, 0, 0], ["In", "3f", 0.3981, 0, 0], ["In", "3g", 0.741, 0, 0.5], ["Ge", "2d", "1/3", "2/3", 0.5]], "relaxed_in": "r²SCAN", "before_relaxation": {"source": "a calculated one from the Alexandria database", "space_group": "P-62m", "cell": {"a": 7.669, "c": 4.328}, "sites": [["Au", "1a", 0, 0, 0], ["In", "3f", 0.4002, 0, 0], ["In", "3g", 0.7419, 0, 0.5], ["Ge", "2d", "1/3", "2/3", 0.5]]}}, "values": {"formation_energy_eV_per_atom": 0.008, "energy_above_hull_meV_per_atom": 112, "cohesive_energy_eV_per_atom": 2.83, "band_gap_eV": 0.0, "states_at_fermi_level_per_eV_per_atom": 0.38, "unenhanced_sommerfeld_coefficient_mJ_per_K2_per_mol_of_atoms": 0.9, "density_g_per_cm3": 8.07, "volume_Å3_per_atom": 23.57, "magnetic_order": "none", "formation_energy_with_spin_orbit_eV_per_atom": 0.004, "band_gap_with_spin_orbit_eV": 0.0, "states_at_fermi_level_with_spin_orbit_per_eV_per_atom": 0.38, "dimensions_of_bonding": 3, "is_polar": false, "nearest_neighbours_Å": {"In–Ge": 2.84, "Au–In": 2.9}, "neighbours": {"Au": "9 In (6 at 2.90 and 3 at 3.01 Å) [tricapped trigonal prism]", "In1": "1 Au at 3.01 Å, 4 Ge at 3.15 Å and 6 In (2 at 3.36 and 4 at 3.40 Å)", "In2": "2 Ge at 2.84 Å, 2 Au at 2.90 Å and 8 In (2 at 3.36, 2 at 3.39 and 4 at 3.40 Å)", "Ge": "9 In (3 at 2.84 and 6 at 3.15 Å)"}, "lowest_mixture_of_other_formulas": [{"formula": "In", "share_of_atoms": 0.444}, {"formula": "AuIn2", "space_group": "Fm-3m", "share_of_atoms": 0.333, "formation_energy_eV_per_atom": -0.312, "structure_is_from": "the Materials Project"}, {"formula": "Ge", "share_of_atoms": 0.222}], "energy_above_that_mixture_meV_per_atom": 112}, "notes_on_the_results": {"notes": ["No lower state came from starting with parallel or opposed spins."]}, "run_times": {"relaxation_and_ground_state": ["The learned potential PET-MAD, first guess at the structure, which DFT may not use (9 atoms): 13 s on 4 vCPUs (Intel Xeon).", "r²SCAN single point, 9 runs: from 16 s (9 atoms, 288 k-points, light settings) to 47 s (18 atoms, 100 k-points, spin-polarised, light settings) on 4 vCPUs (Intel Xeon), summing to 4.2 min.", "r²SCAN single point (18 atoms, 144 k-points, spin-polarised, light settings): 43 s on 16 vCPUs (Intel Xeon).", "r²SCAN relaxation (9 atoms, 225 k-points, 5 steps): 38 s on 4 vCPUs (Intel Xeon).", "r²SCAN single point with band energies (9 atoms, 243 k-points, bands at 116 k-points): 33 s on 16 vCPUs (Intel Xeon).", "r²SCAN single point with density of states (9 atoms, 112 k-points, 896-point k-mesh for the density of states): 31 s on 4 vCPUs (Intel Xeon).", "r²SCAN+SOC single point with density of states (9 atoms, 112 k-points, 896-point k-mesh for the density of states): 39 s on 16 vCPUs (Intel Xeon).", "Together these used 53 vCPU-minutes."]}}